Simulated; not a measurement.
{"material": "amorphous La₄₃Ga₃₇Nb₂₀ oxide", "nominal_atomic_percent": {"Ga": 13.7, "La": 15.93, "Nb": 7.41, "O": 62.96}, "how_its_cells_were_made": "The learned potential PET-MAD-S 1.6 cooled 6 melts of about 101 atoms (starting temperature 3500 to 4100 K) at 78 to 89 K/ps, with its pressure corrected to DFT's, to 45% of their starting temperature, and then to 300 K in a few ps. VASP, in r²SCAN+rVV10 without spin, then relaxed each glass's atoms and volume at 0 K. Springs kept the hot anions from pairing. So fast a quench leaves more disorder than a real glass has, and the composition may really crystallise or unmix.", "cell": "Number 4 of 6. One cell's values scatter about the glass's.", "atoms_in_the_cell": {"Ga": 13, "La": 16, "Nb": 7, "O": 61}, "structure": {"method": "A learned potential's quench, last relaxed in r²SCAN+rVV10 by our DFT code.", "cubic_cell_side_angstrom": 11.044, "positions_angstrom": {"Ga": [[0.46, 7.66, 7.74], [0.59, 3.52, 3.21], [4.8, 7.13, 7.44], [9.57, 7.39, 10.34], [1.01, 10.0, 9.1], [10.33, 9.56, 0.82], [3.2, 9.55, 1.04], [3.43, 0.71, 6.05], [2.34, 1.16, 1.84], [9.32, 10.69, 9.47], [2.62, 7.05, 9.95], [5.86, 9.61, 6.29], [1.84, 4.19, 9.31]], "La": [[6.4, 10.28, 10.76], [2.17, 5.35, 5.68], [4.37, 3.52, 0.63], [6.39, 6.41, 9.88], [6.01, 5.86, 4.9], [1.2, 6.38, 1.82], [8.42, 4.95, 2.04], [10.65, 2.16, 0.25], [10.99, 10.85, 4.04], [8.38, 8.46, 7.09], [7.81, 8.85, 3.18], [5.31, 3.34, 7.59], [6.61, 1.46, 3.2], [2.94, 8.75, 4.5], [0.57, 2.03, 6.99], [9.76, 4.89, 8.42]], "Nb": [[3.92, 3.02, 4.19], [4.83, 7.22, 1.82], [7.32, 2.6, 10.35], [8.25, 1.04, 7.04], [3.5, 1.09, 9.55], [10.57, 7.35, 4.64], [8.96, 3.22, 5.01]], "O": [[7.84, 10.51, 8.34], [10.58, 9.3, 8.15], [8.85, 9.21, 10.62], [8.39, 0.97, 10.66], [3.38, 3.12, 9.19], [10.0, 6.74, 6.47], [8.42, 6.37, 0.35], [4.9, 5.7, 0.69], [3.92, 1.84, 2.43], [4.26, 1.06, 7.77], [11.02, 6.65, 9.25], [9.36, 6.97, 3.21], [3.73, 10.46, 10.56], [0.0, 10.72, 10.55], [2.91, 7.79, 0.59], [9.42, 3.21, 6.95], [3.99, 7.06, 5.83], [8.83, 3.68, 10.53], [0.56, 5.78, 4.04], [6.08, 4.03, 9.8], [5.87, 8.59, 7.89], [1.23, 4.67, 7.62], [10.96, 3.28, 4.89], [6.77, 10.63, 1.96], [4.37, 4.35, 5.6], [9.86, 0.95, 8.24], [10.8, 4.3, 1.75], [2.4, 1.83, 0.1], [8.27, 4.89, 4.6], [7.32, 2.41, 5.69], [1.78, 0.01, 5.45], [2.66, 2.53, 5.79], [7.21, 10.82, 5.94], [4.2, 10.05, 5.89], [9.54, 9.01, 4.96], [6.44, 6.84, 2.73], [5.45, 3.79, 3.35], [3.49, 6.65, 3.07], [4.36, 9.09, 2.43], [0.71, 1.77, 2.49], [2.41, 3.94, 3.35], [10.94, 7.88, 0.59], [5.31, 1.48, 10.28], [6.67, 8.24, 5.24], [1.94, 8.42, 8.87], [5.73, 8.18, 0.28], [1.26, 7.61, 6.07], [9.62, 1.02, 5.63], [7.26, 2.16, 8.36], [6.12, 5.72, 7.33], [2.12, 5.36, 10.69], [0.32, 3.15, 9.46], [9.64, 10.27, 2.28], [4.79, 1.46, 4.87], [8.43, 6.94, 8.83], [6.72, 2.84, 1.11], [4.0, 6.44, 8.92], [1.93, 10.43, 2.0], [8.77, 2.57, 3.22], [1.87, 0.47, 8.61], [0.75, 8.44, 3.59]]}}, "density": {"method": "The volume that VASP's r²SCAN+rVV10 gave after the learned potential's quench.", "known_error": "It was 4% from the measured density (root mean square) in 45 oxide glasses and dense films.", "g_per_cm3": 5.86}, "thermal_conductivity": {"method": "Calculated by the harmonic theory of Allen and Feldman, in r²SCAN+rVV10 without spin, by our plane-wave PAW DFT code. That relaxed the cell's atoms again at its volume, to 0.003 eV/Å, and found its force constants by perturbation theory, at 500 eV and Γ. They were interpolated to 4×4×4 wavevectors, with the long-ranged forces of the Born charges. A mode's diffusivity sums its couplings to the others by the heat flux, and we gave that sum's delta function a Gaussian's standard deviation of 1 meV, which is four spacings of the lower half of the modes. The modes have Bose–Einstein statistics, and the structure is frozen at every temperature. Anharmonicity, the long free paths of sound waves, any electrons' heat and a film's interfaces are left out.", "known_error": "It usually reads low, and it failed its check on films. For about 55 bulk oxide glasses at room temperature, it gave a median 0.8 of the measured value, and 0.65 to 1.1 for eight in ten. About a quarter of those were measured as diffusivities, which we multiplied by our own heat capacities. For 19 oxide and nitride films the median was 0.8 too, but that range was 0.5 to 1.6, and it predicted the changes between one laboratory's films no better than assuming none. In–Zn and In–Ga–Zn oxides read 0.45 to 0.75, and no oxide of Hf or Zr could be checked. Other temperatures are nearly unchecked, and the cold values can be much lower still, as Si₃N₄'s was at 100 K.", "at_300_k_w_per_m_k": 0.761, "along_x_y_and_z_at_300_k_w_per_m_k": [0.735, 0.805, 0.742], "by_temperature_w_per_m_k": {"100 K": 0.414, "150 K": 0.551, "200 K": 0.648, "250 K": 0.715, "300 K": 0.761, "400 K": 0.818, "500 K": 0.848, "600 K": 0.867}}, "dielectric_response": {"method": "Perturbation theory in r²SCAN+rVV10 by our DFT code, on a shifted 2×2×2 mesh, with the ions' part from the harmonic modes at Γ. One soft mode can dominate that part in a cell.", "known_error": "These weren't themselves checked against measurements. In 356 oxide cells both constants were a median 2% above those of a method in VASP, whose static constant erred by about 25% against measured oxides. That one was 1.6 to 1.8 times too high for five of nine films with much La or Zr, and only 0.4 to 0.6 of the four highest measured constants, those of Nb₂O₅, SrTa₂O₆, LaLuO₃ and a bismuth borate.", "electronic_dielectric_constant": 4.24, "static_dielectric_constant": 22.9, "mean_born_charges_e": {"Ga": 3.0, "La": 4.22, "Nb": 5.75, "O": -2.41}}, "run_times": ["r²SCAN+rVV10 relaxation, perturbation theory with a field and Allen–Feldman sums in our DFT code (97 atoms): 695 s on 16 vCPUs (AMD EPYC)."]}